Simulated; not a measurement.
{"formula": "CrO3", "space_group": "Amm2", "property": "band gap", "method": {"name": "HSE06, without phonons or spin–orbit coupling, but for the values that name the coupling", "program": "dft", "known_error": "We have no test on chromates, and in our tests on 35 oxides of other early transition metals with wide gaps, HSE06 lay 1.0 eV above the measured edge of absorption on average."}, "notes": ["The chromate ion also absorbs light below this gap, by an excitation within the ion, so the gap is no edge of absorption.", "HSE06's band edges were sought on its k-mesh, at points where the ground state's bands lie at or near their edges, and where its own levels pointed to a narrower gap. So a place that symmetry doesn't fix is usually taken from those bands, and is only rough.", "Coordinates of k are in the reciprocal axes of the conventional cell."], "structure": {"cell": {"a": 3.04, "b": 7.381, "c": 5.146}, "sites": [["Cr", "2a", 0, 0, 0], ["O", "2b", 0.5, 0, 0.172], ["O", "4d", 0, 0.1695, 0.8173]], "relaxed_in": "r²SCAN+rVV10", "starting_structure": "a calculated one from the Alexandria database"}, "values": {"band_gap_eV": 2.81, "gap_type": "indirect", "valence_top_at": "near k = (0.19, 1, 0)", "conduction_bottom_at": "zone-boundary point k = (0.5, 0, 0)", "least_direct_gap_eV": 3.47, "least_direct_gap_at": "near k = (0.44, 1, 0)", "band_gap_with_spin_orbit_eV": 2.81}, "measured": ["Measured on CrO3 (Ama2): band gap 2.0 eV.", "Measured on CrO3 (Ama2): optical gap 2.0 eV (crystalline).", "Measured on CrO3 (Ama2): optical gap 2.0 eV."], "ground_state": {"method": "r²SCAN+rVV10", "program": "dft", "energy_above_hull_meV_per_atom": 101, "band_gap_eV": 1.68, "magnetic_order": "none"}, "notes_on_the_results": {"notes": ["Spin–orbit coupling doesn't change the gap in r²SCAN on this structure, and so is taken not to change HSE06's.", "The remaining notes are on the crystal's structure and ground state.", "Another structure of this formula, one from the Materials Project in space group Ama2, lies 59 meV per atom below the crystal."]}, "run_times": {"this_property": ["HSE06 single point with band energies (4 atoms, 150 k-points, bands at 6 k-points): 6 s on 16 vCPUs (Intel Xeon).", "r²SCAN single point, 2 runs (4 atoms): 9 s (150 k-points) and 12 s (588 k-points) on 4 vCPUs (Intel Xeon).", "r²SCAN single point with band energies, 2 runs (4 atoms, 150 k-points): 9 s (bands at 32 k-points) and 13 s (bands at 167 k-points) on 4 vCPUs (Intel Xeon).", "r²SCAN+SOC single point with band energies (4 atoms, 150 k-points, with a search for the band edges over many further k-points): 31 s on 4 vCPUs (Intel Xeon).", "Together these used 6.5 vCPU-minutes.", "Of these, the runs added for a study of the band edges with spin–orbit coupling (methods run: r²SCAN, r²SCAN+SOC) used 4.9 vCPU-minutes.", "A calculation may also rest on runs that weren't added for it."]}}